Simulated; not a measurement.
{"series": "RuCp2* → Ru(cyclo[CCHCHCHCH])(Cp)* + H* (Cp is cyclopentadienyl, C5H5) on Ru(0001)", "what_changes": "the layer that covers the face", "about": "These values are gathered from the members' own records, and the series may have further members that aren't given here. A pair of members is compared in the methods that have both. The methods disagree on it if two put it in opposite orders, each by more than any stated margin, and it's otherwise too close to tell if one is within that margin. Signs are counted likewise. A percentage is null where the mean size is within the margin. Agreement between methods doesn't show that they're right.", "quantities": [{"quantity": "the top above the free molecule, in eV", "methods_and_checks": ["Plane-wave PAW DFT. rev-vdW-DF2 made the structures and vibrations, from starts that learned potentials proposed, and r²SCAN+rVV10, optB88-vdW and RPBE are single points on those structures. optB88-vdW is close kin to rev-vdW-DF2, so their agreement shows little. RPBE has no dispersion, so it binds large fragments too weakly, to the slab and to each other. A star marks what is adsorbed. Energies are electronic, with no zero-point energy unless they say so. PET-MAD ran with D3 dispersion. A covered cell keeps its whole layer, and no barrier to getting through that is counted. Against 15 barriers of small molecules on Ru, Rh, Ir and NiAl, derived from measurements (three are those of functionals that match molecular beams, one of them RPBE), the mean absolute error was 0.41 eV (46% of the mean size) in rev-vdW-DF2, 0.50 (55%) in r²SCAN+rVV10, 0.35 (39%) in optB88-vdW and 0.16 (18%) in RPBE. On average rev-vdW-DF2 put the 7 from the gas 0.56 eV (77%) too low, the 5 splittings on the surface 0.29 eV (31%) too low and the 3 recombinations 0.28 eV (22%) too high. In rev-vdW-DF2, 29 differences between them of over 0.2 eV (0.87 on average) were 58% off, and 86% had the right sign. So rev-vdW-DF2 missed our pass mark (0.2 eV and 25%, with differences under 50% off and 85% right in sign). RPBE met it. Trends between faces are barely tested. No measured case had a halogen, a precursor or a large ligand, or was on Mo or a silicide. That check is of clean faces. Among spectators only two values were checked, water's binding among O on Ru and CO's barrier to burning among O on Rh (with 0.44 of a layer, against the measured 0.5), and the mean absolute error was 0.18 eV (20% of the mean size) in rev-vdW-DF2, 0.33 (37%) in r²SCAN+rVV10, 0.18 (21%) in optB88-vdW and 0.27 (30%) in RPBE. These are too few for a pass."], "members": [{"member": "none", "rev-vdW-DF2": -0.85, "r²SCAN+rVV10": -1.15, "optB88-vdW": -0.76, "RPBE": 0.75}, {"member": "(Cp)*, 2 in the cell, or 1.3 a nm² (Cp is cyclopentadienyl, C5H5)", "note": "Its own record lists doubts.", "rev-vdW-DF2": -0.59, "r²SCAN+rVV10": -0.88, "optB88-vdW": -0.54, "RPBE": 1.09}, {"member": "(Cp)*, 3 in the cell, or 1.9 a nm² (Cp is cyclopentadienyl, C5H5)", "note": "Its own record lists doubts.", "rev-vdW-DF2": -0.54, "r²SCAN+rVV10": -0.79, "optB88-vdW": -0.62, "RPBE": 1.27}, {"member": "CO*, 6 in the cell, or 3.8 a nm²", "note": "Its own record lists doubts.", "rev-vdW-DF2": -1.12, "r²SCAN+rVV10": -1.41, "optB88-vdW": -1.1, "RPBE": 0.72}, {"member": "NH*, 6 in the cell, or 3.8 a nm²", "note": "Its own record lists doubts.", "rev-vdW-DF2": -0.31, "r²SCAN+rVV10": -0.55, "optB88-vdW": -0.35, "RPBE": 1.2}, {"member": "O*, 8 in the cell, or 5.0 a nm²", "note": "Its own record lists doubts.", "rev-vdW-DF2": -0.72, "r²SCAN+rVV10": -0.98, "optB88-vdW": -0.64, "RPBE": 1.04}, {"member": "CO*, 12 in the cell, or 7.5 a nm²", "note": "Its own record lists doubts.", "rev-vdW-DF2": -1.13, "r²SCAN+rVV10": -1.35, "optB88-vdW": -0.94, "RPBE": 1.7}, {"member": "H*, 12 in the cell, or 7.5 a nm²", "note": "Its own record lists doubts.", "rev-vdW-DF2": -0.83, "r²SCAN+rVV10": -1.12, "optB88-vdW": -0.74, "RPBE": 0.84}, {"member": "NH*, 12 in the cell, or 7.5 a nm²", "note": "Its own record lists doubts. ", "rev-vdW-DF2": -0.24, "r²SCAN+rVV10": -0.58, "optB88-vdW": -0.29, "RPBE": 1.53}, {"member": "H*, 16 in the cell, or 10.1 a nm²", "note": "Its own record lists doubts.", "rev-vdW-DF2": -0.75, "r²SCAN+rVV10": -1.04, "optB88-vdW": -0.66, "RPBE": 0.92}], "agreement": {"margin": 0.05, "all methods but RPBE": {"on_each_member's_sign": {"agree": 10, "disagree": 0}, "on_each_pair's_order": {"agree": 38, "disagree": 1, "too_close_to_tell": 6}}, "all methods": {"on_each_member's_sign": {"agree": 0, "disagree": 10}, "on_each_pair's_order": {"agree": 27, "disagree": 10, "too_close_to_tell": 8}}, "r²SCAN+rVV10 against rev-vdW-DF2": {"on_each_member's_sign": {"agree": 10, "disagree": 0}, "on_each_pair's_order": {"agree": 40, "disagree": 0, "too_close_to_tell": 5}, "mean_difference": -0.277, "mean_absolute_difference_as_percent_of_the_mean_size": 39.1, "mean_absolute_difference_in_changes_between_members_as_percent_of_their_mean_size": 11.2}, "optB88-vdW against rev-vdW-DF2": {"on_each_member's_sign": {"agree": 10, "disagree": 0}, "on_each_pair's_order": {"agree": 39, "disagree": 0, "too_close_to_tell": 6}, "mean_difference": 0.044, "mean_absolute_difference_as_percent_of_the_mean_size": 11.0, "mean_absolute_difference_in_changes_between_members_as_percent_of_their_mean_size": 26.9}, "RPBE against rev-vdW-DF2": {"on_each_member's_sign": {"agree": 0, "disagree": 10}, "on_each_pair's_order": {"agree": 30, "disagree": 9, "too_close_to_tell": 6}, "mean_difference": 1.81, "mean_absolute_difference_as_percent_of_the_mean_size": 256.2, "mean_absolute_difference_in_changes_between_members_as_percent_of_their_mean_size": 91.6}}}]}